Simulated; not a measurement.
{"formula": "Li16Nb2ON8", "space_group": "R-3", "property": "phonon spectrum", "method": {"name": "harmonic phonons by finite displacements in r²SCAN", "program": "The DFT code for the forces and phonopy 4.13 for the interpolation, with our own scripts for the force constants and sums", "known_error": "In our tests of r²SCAN on insulators without moments, the highest optical frequency at Γ, without any longitudinal shift, was typically 1.3% from the measured one (91 crystals) and the entropy at 298 K 1.2% (62), with nine in ten within about 6 and 4%, but one soft polar mode was 30% too low."}, "notes": ["The force constants are from frozen waves at 4 distinct wavevectors, on a superlattice that is at least 11 Å across.", "The LO–TO splitting is from Born charges and ε∞ found by perturbation theory with r²SCAN.", "The optical frequencies at Γ are without the shift of the longitudinal modes.", "The sums over the modes are given whether or not the crystal survives to each temperature, and leave out anharmonicity and thermal expansion.", "An instability between the calculated wavevectors could be missed, as could a weak one to a uniform strain.", "The Debye temperature is that of a Debye spectrum with the same mean frequency, and can lie far from the usual one, which rests on the sound waves.", "The dispersion's lines are in the reciprocal axes of the conventional cell, and run from Γ up to the wave that doubles the primitive cell. A point with * is interpolated, which is least sure for the lowest branches, and can make a real mode imaginary. At ζ = 0 the longitudinal modes have their shift for that direction.", "Wavevectors q are in the reciprocal axes of the conventional cell.", "The remaining notes are on the crystal's structure and ground state.", "The gap in r²SCAN is typically 20 to 30% too narrow, by our tests."], "structure": {"cell": {"a": 5.941, "c": 25.288}, "sites": [["Li", "6c", 0, 0, 0.0776], ["Li", "6c", 0, 0, 0.4173], ["Li", "18f", 0.0071, 0.3665, 0.3096], ["Li", "18f", 0.0231, 0.3879, 0.8084], ["Nb", "6c", 0, 0, 0.2495], ["O", "3a", 0, 0, 0], ["N", "6c", 0, 0, 0.3267], ["N", "18f", 0.001, 0.3123, 0.2246]], "relaxed_in": "r²SCAN", "starting_structure": "a calculated one from the Materials Project"}, "values": {"has_imaginary_modes": false, "highest_frequency_cm-1": 825, "optical_frequencies_at_gamma_cm-1": [151, 151, 190, 192, 192, 203, 233, 233, 245, 245, 247, 255, 269, 269, 273, 273, 282, 287, 318, 318, 322, 322, 324, 343, 362, 362, 371, 371, 381, 386, 386, 389, 389, 396, 410, 412, 412, 424, 424, 428, 428, 432, 448, 448, 456, 456, 468, 468, 481, 481, 485, 497, 507, 507, 519, 527, 527, 529, 552, 552, 559, 582, 582, 584, 584, 589, 590, 590, 618, 632, 676, 676, 691, 691, 716, 724, 801, 813], "highest_longitudinal_frequency_at_gamma_cm-1": 815, "frequencies_at_zone_boundary_cm-1": {"q = (0, 0, 3/2)": [101, 101, 106, 106, 125, 138, 178, 178, 214, 218, 218, 233, 256, 256, 264, 275, 284, 284, 287, 297, 297, 307, 307, 319, 322, 322, 354, 354, 358, 358, 368, 377, 384, 384, 389, 389, 397, 407, 407, 422, 424, 424, 430, 440, 440, 441, 441, 460, 474, 474, 475, 478, 478, 501, 510, 510, 511, 522, 522, 525, 550, 550, 568, 574, 574, 576, 589, 589, 589, 594, 594, 628, 633, 675, 675, 692, 692, 720, 796, 809, 814], "q = (0, 1/2, 1)": [126, 133, 142, 157, 184, 187, 189, 197, 205, 216, 219, 227, 229, 239, 242, 249, 271, 281, 281, 294, 303, 306, 309, 315, 329, 331, 332, 334, 345, 351, 355, 368, 374, 382, 386, 388, 394, 400, 403, 407, 409, 414, 426, 442, 448, 452, 456, 461, 468, 474, 479, 483, 494, 498, 505, 511, 516, 517, 531, 535, 542, 543, 552, 564, 567, 569, 580, 585, 588, 596, 604, 606, 645, 684, 696, 704, 717, 743, 766, 821, 824], "q = (1/2, 0, 1/2)": [131, 136, 147, 153, 170, 172, 195, 199, 201, 207, 225, 233, 237, 246, 259, 261, 267, 270, 274, 285, 297, 298, 311, 312, 318, 320, 329, 337, 344, 357, 368, 371, 378, 380, 389, 395, 396, 402, 412, 415, 422, 422, 428, 436, 440, 452, 453, 455, 461, 474, 474, 481, 495, 498, 504, 508, 508, 527, 531, 535, 536, 543, 548, 566, 566, 572, 574, 583, 588, 590, 607, 608, 643, 692, 702, 704, 719, 739, 764, 820, 824]}, "dispersion_cm-1": {"(ζ, 0, 0)": {"ζ = 0": [0, 0, 0, 151, 151, 190, 192, 198, 203, 233, 238, 245, 245, 247, 255, 269, 269, 273, 274, 282, 287, 318, 318, 322, 322, 324, 343, 362, 371, 371, 373, 381, 386, 386, 389, 396, 396, 410, 412, 422, 424, 424, 428, 432, 432, 448, 448, 457, 458, 468, 468, 481, 481, 485, 497, 507, 519, 527, 527, 529, 532, 552, 559, 569, 582, 582, 584, 589, 590, 590, 603, 618, 632, 676, 676, 691, 716, 724, 801, 801, 813], "ζ = 3/4*": [86, 102, 124, 142, 153, 175, 185, 198, 212, 219, 226, 228, 243, 252, 252, 264, 274, 279, 282, 287, 293, 310, 311, 314, 326, 335, 338, 343, 352, 356, 357, 367, 378, 384, 387, 391, 396, 404, 410, 416, 420, 421, 428, 431, 443, 447, 455, 462, 469, 472, 475, 487, 490, 498, 505, 511, 517, 521, 522, 532, 541, 546, 559, 564, 571, 575, 579, 582, 587, 594, 606, 616, 638, 685, 690, 699, 710, 722, 785, 813, 821], "ζ = 3/2": [126, 133, 142, 157, 184, 187, 189, 197, 205, 216, 219, 227, 229, 239, 242, 249, 271, 281, 281, 294, 303, 306, 309, 315, 329, 331, 332, 334, 345, 351, 355, 368, 374, 382, 386, 388, 394, 400, 403, 407, 409, 414, 426, 442, 448, 452, 456, 461, 468, 474, 479, 483, 494, 498, 505, 511, 516, 517, 531, 535, 542, 543, 552, 564, 567, 569, 580, 585, 588, 596, 604, 606, 645, 684, 696, 704, 717, 743, 766, 821, 824]}, "(ζ, ζ, 0)": {"ζ = 0": [0, 0, 0, 151, 151, 190, 192, 198, 203, 233, 238, 245, 245, 247, 255, 269, 269, 273, 274, 282, 287, 318, 318, 322, 322, 324, 343, 362, 371, 371, 373, 381, 386, 386, 389, 396, 396, 410, 412, 422, 424, 424, 428, 432, 432, 448, 448, 457, 458, 468, 468, 481, 481, 485, 497, 507, 519, 527, 527, 529, 532, 552, 559, 569, 582, 582, 584, 589, 590, 590, 603, 618, 632, 676, 676, 691, 716, 724, 801, 801, 813], "ζ = 1/3*": [138, 144, 153, 163, 166, 173, 190, 197, 198, 212, 223, 229, 241, 244, 249, 255, 267, 270, 284, 286, 297, 300, 302, 306, 316, 329, 333, 339, 349, 355, 366, 371, 375, 380, 385, 388, 395, 405, 408, 411, 419, 423, 427, 433, 440, 444, 446, 456, 467, 476, 486, 490, 496, 500, 508, 511, 516, 524, 527, 532, 539, 542, 549, 554, 565, 567, 578, 586, 589, 594, 602, 603, 645, 685, 700, 721, 726, 729, 759, 824, 824], "ζ = 1/2": [126, 133, 142, 157, 184, 187, 189, 197, 205, 216, 219, 227, 229, 239, 242, 249, 271, 281, 281, 294, 303, 306, 309, 315, 329, 331, 332, 334, 345, 351, 355, 368, 374, 382, 386, 388, 394, 400, 403, 407, 409, 414, 426, 442, 448, 452, 456, 461, 468, 474, 479, 483, 494, 498, 505, 511, 516, 517, 531, 535, 542, 543, 552, 564, 567, 569, 580, 585, 588, 596, 604, 606, 645, 684, 696, 704, 717, 743, 766, 821, 824]}, "(0, 0, ζ)": {"ζ = 0": [0, 0, 0, 151, 151, 190, 192, 192, 207, 233, 233, 245, 245, 247, 261, 269, 269, 273, 273, 282, 288, 318, 318, 322, 322, 325, 343, 362, 362, 371, 371, 386, 386, 387, 389, 389, 396, 412, 412, 422, 424, 424, 428, 428, 432, 448, 448, 457, 457, 468, 469, 481, 481, 497, 507, 507, 512, 519, 527, 527, 552, 552, 559, 573, 582, 582, 584, 584, 590, 590, 604, 631, 632, 676, 676, 691, 691, 716, 801, 804, 815], "ζ = 3/4*": [54, 54, 69, 139, 139, 174, 185, 185, 209, 223, 223, 240, 250, 250, 269, 272, 277, 277, 287, 290, 290, 306, 306, 321, 324, 324, 355, 356, 356, 369, 369, 384, 384, 385, 389, 389, 396, 412, 412, 420, 420, 421, 431, 436, 436, 443, 443, 463, 467, 467, 475, 480, 480, 499, 508, 508, 508, 525, 525, 525, 551, 551, 561, 576, 578, 578, 586, 586, 593, 593, 597, 629, 633, 676, 676, 691, 691, 718, 798, 807, 815], "ζ = 3/2": [101, 101, 106, 106, 125, 138, 178, 178, 214, 218, 218, 233, 256, 256, 264, 275, 284, 284, 287, 297, 297, 307, 307, 319, 322, 322, 354, 354, 358, 358, 368, 377, 384, 384, 389, 389, 397, 407, 407, 422, 424, 424, 430, 440, 440, 441, 441, 460, 474, 474, 475, 478, 478, 501, 510, 510, 511, 522, 522, 525, 550, 550, 568, 574, 574, 576, 589, 589, 589, 594, 594, 628, 633, 675, 675, 692, 692, 720, 796, 809, 814]}}, "density_of_states": {"bin_width_cm-1": 50, "percent_of_modes": [0, 1, 3, 5, 8, 9, 9, 11, 11, 9, 11, 10, 4, 2, 4, 1, 2]}, "mean_frequency_cm-1": 424, "mean_frequency_by_element_cm-1": {"Li": 425, "Nb": 274, "O": 365, "N": 468}, "debye_temperature_of_the_mean_frequency_K": 814, "widest_gap_cm-1": 29, "branch_groups": [{"branches": 73, "range_cm-1": [0, 646], "kinetic_energy_percent": {"Li": 65, "N": 24}}, {"branches": 5, "range_cm-1": [675, 743], "kinetic_energy_percent": {"N": 75, "Nb": 13, "Li": 12}}, {"branches": 3, "range_cm-1": [759, 825], "kinetic_energy_percent": {"N": 87}}], "zero_point_energy_meV_per_atom": 78.9, "vibrational_free_energy_meV_per_atom": {"50 K": 79, "100 K": 78, "200 K": 74, "298 K": 63, "600 K": -4, "1000 K": -147}, "vibrational_entropy_J_per_K_mol_atoms": {"50 K": 0.3, "100 K": 1.9, "200 K": 7.6, "298 K": 13.7, "600 K": 28.1, "1000 K": 40.1}, "isochoric_heat_capacity_J_per_K_mol_atoms": {"50 K": 0.9, "100 K": 4.5, "200 K": 12.7, "298 K": 17.6, "600 K": 22.7, "1000 K": 24.1}, "isochoric_specific_heat_at_298_K_J_per_g_K": 1.12, "mean_on_site_force_constant_N_per_m": {"Li": 82, "Nb": 637, "O": 136, "N": 213}, "rms_displacement_along_one_axis_at_298_K_Å": {"Li": 0.107, "Nb": 0.058, "O": 0.077, "N": 0.078}, "rms_displacement_along_one_axis_at_0_K_Å": {"Li": 0.082, "Nb": 0.032, "O": 0.057, "N": 0.057}, "rms_displacement_by_axis_at_298_K_Å": {"Li": {"c": 0.107, "perpendicular to c": 0.107}, "Nb": {"c": 0.059, "perpendicular to c": 0.057}, "O": {"c": 0.075, "perpendicular to c": 0.078}, "N": {"c": 0.077, "perpendicular to c": 0.078}}}, "ground_state": {"method": "r²SCAN", "program": "dft", "energy_above_hull_meV_per_atom": 0, "magnetic_order": "none"}, "notes_on_the_results": {"notes": ["The zone's boundary is listed only where a wave doubles the cell. The softest mode there has 47% of its kinetic energy on Nb, 27% on N and 21% on Li, and moves the atoms mostly perpendicular to c."]}, "run_times": {"this_property": ["r²SCAN single point (27 atoms, 4×4×4 k-mesh): 12 s on 4 vCPUs (AMD EPYC).", "r²SCAN single point, 126 runs: from 8 s (27 atoms, 4×4×4 k-mesh) to 21 s (54 atoms, 32 k-points) on 16 vCPUs (AMD EPYC), summing to 30 min.", "r²SCAN DFPT permittivity and Born charges with their ground state (27 atoms, 49 k-points, further k-points of its own for the field's response): 12 s on 16 vCPUs (AMD EPYC).", "phonopy, phonon spectrum and thermal properties from given force constants (27 atoms): 18 s on 4 vCPUs (AMD EPYC).", "phonopy, phonon density of states from given force constants (27 atoms): 9 s on 4 vCPUs (AMD EPYC).", "phonopy, phonon dispersion from given force constants (27 atoms): 2 s on 4 vCPUs (AMD EPYC).", "Together these used 8.2 vCPU-hours."]}}